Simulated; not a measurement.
{"formula": "LiFePO4", "space_group": "Pnma", "property": "relaxed structure and ground state", "method": {"name": "r²SCAN", "program": "ABINIT 10.8.3", "in_general": "The crystal is relaxed with density functional theory in ABINIT, a plane-wave PAW code, using r²SCAN, a meta-GGA functional, with spin. DFT starts from a learned potential's guess (PET-MAD or PET-OMat) where that lies near the starting structure, and from the starting structure too where the guess goes far. A few collinear magnetic orders are tried wherever a moment survives, and the relaxation keeps the starting symmetry unless such an order lowers it. All this is at 0 K, for perfectly ordered crystals, without zero-point energy, spin–orbit coupling, a Hubbard U or long-range dispersion forces. ABINIT's PAW files are the JTH set, which was made with PBE.", "caveats": ["With this program's PAW files, the formation energies of some oxides, nitrides and fluorides lay 0.04 to 0.07 eV per atom from another program's in tests."]}, "values": {"volume_Å3_per_atom": 10.32, "density_g_per_cm3": 3.63, "formation_energy_eV_per_atom": -2.192, "band_gap_eV": 1.35, "least_direct_gap_eV": 1.37, "magnetic_order": "antiferromagnetic", "net_spin_moment_μB_per_formula_unit": 0.0, "largest_atomic_spin_moment_μB": 3.39}, "structure": {"cell": {"a": 10.296, "b": 5.992, "c": 4.682}, "sites": [["Li", "4a", 0, 0, 0], ["Fe", "4c", 0.2185, 0.25, 0.4733], ["P", "4c", 0.4054, 0.25, 0.9207], ["O", "4c", 0.0434, 0.25, 0.7075], ["O", "4c", 0.405, 0.25, 0.2465], ["O", "8d", 0.1665, 0.5455, 0.2882]], "relaxed_in": "r²SCAN", "starting_structure": "a measured one from the Crystallography Open Database", "before_relaxation": {"space_group": "Pnma", "cell": {"a": 10.336, "b": 6.006, "c": 4.693}, "sites": [["Li", "4a", 0, 0, 0], ["Fe", "4c", 0.2178, 0.25, 0.4749], ["P", "4c", 0.4051, 0.25, 0.9184], ["O", "4c", 0.0426, 0.25, 0.7055], ["O", "4c", 0.4029, 0.25, 0.2431], ["O", "8d", 0.1657, 0.5468, 0.285]]}}, "measured": ["Measured at 293 K: a = 10.336 Å, b = 6.006 Å and c = 4.693 Å (Janssen et al., Chemistry of Materials, 2013; COD 4001845). The relaxed volume is 0.8% smaller. In the measured cell, the relaxed fractional coordinates put every atom within 0.03 Å of its measured place."], "notes_on_the_results": {"notes": ["Relaxed LiFePO₄: space group Pnma, 28 atoms in the primitive cell, 10.32 Å³ per atom, 3.63 g/cm³", "Neighbours: Li has 6 O (2 at 2.08, 2 at 2.15 and 2 at 2.20 Å) [LiO₆ octahedron, angles 71 to 109°]. Fe has 6 O at 2.04 to 2.25 Å [FeO₆ octahedron, uneven bonds, angles 66 to 120°]. P has 4 O (1 at 1.53, 1 at 1.54 and 2 at 1.56 Å). O1 has 1 P at 1.54 Å, 2 Li at 2.08 Å and 1 Fe at 2.11 Å. O2 has 1 P at 1.53 Å, 2 Li at 2.15 Å and 1 Fe at 2.19 Å. O3 has 1 P at 1.56 Å, 2 Fe at 2.04 and 2.25 Å and 1 Li at 2.20 Å. The shortest Li–Li distance is 3.00 Å, Li–Fe 3.27 Å and Fe–Fe 3.86 Å.", "Formation energy: −2.192 eV per atom, from bcc Li (space group Im-3m), ferromagnetic bcc Fe (space group Im-3m), black P (space group Cmce; measured enthalpies start from red P or else from white P, which lies higher) and O₂ molecules.", "Magnetism: antiferromagnetic, with no net moment. Spins are opposed in all of the Fe–Fe pairs at 3.86 Å and in none at 4.68 Å. The spins form alternating (010) layers, 3.0 Å apart. The moments within atomic spheres, whose radii are about 0.4 of each atom's shortest bond and so grow with it, are Fe ±3.39 μB.", "This is the lowest state found from four collinear starts (nine more did not converge). On the structure relaxed from parallel spins, rougher runs with fewer k-points give the states these energies in meV per Fe, by the share of Fe–Fe pairs that are opposed: this order (all at 3.86 Å), −20; half at 3.86 Å, −13.2; parallel, 0; no moments, +2004. With the full k-points, and relaxed only where that promised a gain, this state lies 20 meV per Fe below parallel spins. This order promised next to none, so its structure is the one to which the parallel start relaxed.", "Band gap (r²SCAN): 1.35 eV, indirect, from the zone-boundary point k = (0, 0.5, 0.5) to Γ. The least direct gap is 1.37 eV, at a point near k = (0, 0, 0.33). Here k is in the reciprocal axes of the conventional cell."]}, "run_times": {"this_calculation": ["The learned potential PET-OMat, first guess at the structure, which DFT may not use (28 atoms): 9 s on 4 vCPUs (Intel Xeon).", "ABINIT, r²SCAN single point, 8 runs: from 5.0 min (28 atoms, 18 k-points, light settings) to 3.0 h (56 atoms, 8 k-points, spin-polarised, light settings) on 16 vCPUs, summing to 5.6 h.", "The learned potential PET-OMat, finite-difference Hessian to precondition DFT's relaxation (28 atoms): 14 s on 4 vCPUs (Intel Xeon).", "ABINIT, r²SCAN relaxation (28 atoms, 16 k-points, spin-polarised, 4 steps): 69 min on 16 vCPUs (Intel Xeon).", "ABINIT, r²SCAN single point, with its SCF unconverged, 8 runs (spin-polarised, light settings): from 3.2 h (28 atoms, 18 k-points) to 6.0 h (56 atoms, 9 k-points) on 16 vCPUs, summing to 35 h.", "ABINIT, check of an input that wasn't run, unfinished, 4 runs: 1 to 2 s each on 16 vCPUs, summing to 5 s.", "ABINIT, r²SCAN single point, unfinished, 5 runs (56 atoms, spin-polarised, light settings): from 8.0 h (8 k-points) to 8.0 h (9 k-points) on 16 vCPUs, summing to 40 h.", "ABINIT, r²SCAN single point with band energies (28 atoms, 105 k-points, bands at 96 k-points, spin-polarised): 90 min on 16 vCPUs (AMD EPYC).", "Together these used 1335 vCPU-hours."]}}